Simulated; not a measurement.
{"formula": "C11H12ClF3N2O2RuS", "space_group": "P-1", "property": "orbital make-up of the electronic states", "method": {"name": "r²SCAN+rVV10, with Löwdin's projections of the states", "program": "our DFT code", "known_error": "In our tests on 61 crystals, our DFT code and VASP agreed within 0.05 eV on a centre and 1 point on a share nine times in ten, but another choice of orbitals often changes a share by 10 to 60% of itself, and typically moves a centre by 0.1 eV, or by 0.3 for an early metal's d and 0.7 for a metal's p."}, "notes": ["Our DFT code projects the states on free atoms' orbitals, made orthogonal by Löwdin's method, and our own script averages over energy, so counts and shares are approximate.", "A shell's centre is the mean energy of the middle 80% of its filled states, over all its element's atoms, and its marks are the means around their 10% and 90% points. Its count includes its share of the bonds, so a formally empty shell has one too.", "Energies are from the valence-band top, and states are counted down to −12 eV. A shell may have gaps between its marks, so its centre is a mean and needn't be a level. Weight in a distant band can pull a mark far out, and the centre too.", "The shares of the highest filled and the lowest empty state are means over any states that are degenerate with them. Those within 0.3 eV can differ, since a flatter band nearby can outweigh that state.", "The rest of the states lies in shells that aren't named, such as most elements' outer s, or in no orbital, as between the atoms. Most metals' empty p shells aren't projected on, so their neighbours' counts and shares take in part of that weight.", "The remaining notes are on the crystal's structure and ground state.", "In a crystal of molecules, the gap in r²SCAN+rVV10 was typically 35 to 45% narrower than by G₀W₀ in our tests."], "caution": "Some of these results are doubtful; see the notes after them.", "values": {"filled_shells": {"N 2p": {"electrons_per_atom": 3.7, "centre_eV": -4.53, "lower_mark_eV": -8.1, "upper_mark_eV": -1.2}, "H 1s": {"electrons_per_atom": 0.7, "centre_eV": -6.03, "lower_mark_eV": -9.6, "upper_mark_eV": -3.4}, "Ru 4d": {"electrons_per_atom": 6.6, "centre_eV": -1.78, "lower_mark_eV": -6.0, "upper_mark_eV": -0.1}, "C 2p": {"electrons_per_atom": 2.7, "centre_eV": -5.77, "lower_mark_eV": -9.8, "upper_mark_eV": -2.6}, "O 2p": {"electrons_per_atom": 4.8, "centre_eV": -3.93, "lower_mark_eV": -7.5, "upper_mark_eV": -2.3}, "S 3p": {"electrons_per_atom": 1.5, "centre_eV": -7.36, "lower_mark_eV": -10.8, "upper_mark_eV": -4.6}, "Cl 3p": {"electrons_per_atom": 5.5, "centre_eV": -1.77, "lower_mark_eV": -3.3, "upper_mark_eV": -0.3}, "F 2p": {"electrons_per_atom": 5.0, "centre_eV": -6.95, "lower_mark_eV": -10.3, "upper_mark_eV": -5.1}}, "shares_within_0.3_eV_of_the_valence_band_top_percent": {"Ru 4d": 49, "Cl 3p": 22, "C 2p": 15, "N 2p": 8, "O 2p": 1, "H 1s": 1, "the rest": 3}, "shares_within_0.3_eV_of_the_conduction_band_bottom_percent": {"Ru 4d": 48, "C 2p": 27, "Cl 3p": 10, "N 2p": 4, "H 1s": 2, "O 2p": 1, "S 3p": 1, "the rest": 6}, "shares_of_the_highest_filled_state_percent": {"Ru 4d": 51, "Cl 3p": 20, "C 2p": 13, "N 2p": 11, "O 2p": 1, "H 1s": 1, "the rest": 3}, "shares_of_the_lowest_empty_state_percent": {"Ru 4d": 50, "C 2p": 25, "Cl 3p": 10, "N 2p": 4, "H 1s": 2, "O 2p": 1, "the rest": 7}}, "structure": {"cell": {"a": 6.869, "b": 8.079, "c": 13.763, "alpha": 76.89, "beta": 83.25, "gamma": 70.76}, "sites": [["N", "2i", 0.1562, 0.3554, 0.1987], ["N", "2i", 0.3511, 0.382, 0.3783], ["H", "2i", 0.0596, 0.3659, 0.0549], ["H", "2i", 0.043, 0.6953, 0.4639], ["H", "2i", 0.1959, 0.5625, 0.565], ["H", "2i", 0.1352, 0.1529, 0.1338], ["H", "2i", 0.1954, 0.7266, 0.7011], ["H", "2i", 0.215, 1.0123, 0.5919], ["H", "2i", 0.2843, 0.7215, 0.4727], ["H", "2i", 0.3496, 0.6175, 0.8668], ["H", "2i", 0.4009, 0.1886, 0.6502], ["H", "2i", 0.4121, 0.1573, 0.0075], ["H", "2i", 0.4162, 0.3667, 0.0225], ["H", "2i", 0.4435, 0.9145, 0.1844], ["Ru", "2i", 0.4152, 0.199, 0.2895], ["C", "2i", 0.1352, 0.7091, 0.1419], ["C", "2i", 0.1714, 0.2785, 0.1092], ["C", "2i", 0.2014, 0.6234, 0.4857], ["C", "2i", 0.2624, 0.8096, 0.7291], ["C", "2i", 0.2908, 0.4886, 0.4269], ["C", "2i", 0.2724, 0.9729, 0.6665], ["C", "2i", 0.3503, 0.7473, 0.8237], ["C", "2i", 0.3764, 0.072, 0.6999], ["C", "2i", 0.3913, 0.2417, 0.0621], ["C", "2i", 0.4607, 0.8463, 0.8552], ["C", "2i", 0.4669, 0.0126, 0.7945], ["O", "2i", 0.0505, 0.4229, 0.6994], ["O", "2i", 0.1687, 0.4076, 0.8657], ["S", "2i", 0.0016, 0.4551, 0.7995], ["Cl", "2i", 0.1789, 0.0761, 0.4006], ["F", "2i", -0.0143, 0.1219, 0.8616], ["F", "2i", 0.1978, 0.69, 0.0475], ["F", "2i", 0.3029, 0.6834, 0.1912]], "relaxed_in": "r²SCAN+rVV10", "starting_structure": "a measured one from the Crystallography Open Database"}, "ground_state": {"method": "r²SCAN+rVV10", "program": "our DFT code", "energy_above_hull_meV_per_atom": 358, "magnetic_order": "none"}, "notes_on_the_results": {"notes": ["What a shell has below the lowest energy that is counted, as in the 2s bands of N, O and F, is left out, so its count can be short. That limit may run through a band here, so the marks and centres of S 3p and F 2p may depend on it."]}, "run_times": {"this_property": ["Our DFT code, r²SCAN+rVV10 single point with density of states (66 atoms, 48 k-points, 360-point k-mesh for the density of states): 6.9 min on 16 vCPUs (Intel Xeon)."]}}